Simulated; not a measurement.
{"formula": "SrY2O4", "space_group": "Fd-3m", "property": "point defect", "of": {"defect": "interstitial H"}, "method": {"name": "HSE06 supercell at one k-point, with the atoms held where r²SCAN left them after a search in PBEsol, and corrected for its size", "program": "VASP 6.6.1, with our DFT code for the band gap and the permittivities, and pydefect 0.10.1 for the correction", "known_error": "Hydrogen's levels were 0.09 eV from measured ones on average in eight semiconductors, though in wide gaps it came out deep where a shallow state is also seen."}, "notes": ["Charges from +1 to −1 were calculated, in a supercell of 56 atoms whose images lie 9.8 Å apart. There, at one mean-value k-point, away from Γ, VASP relaxed ten defect structures with PBEsol, and then, with r²SCAN, the best at each charge that the defect held. A relaxation stops, often at its first step in the second functional, once it is predicted to gain under 4 meV more in the first or 8 meV in the second, and that gain is counted. One that runs out of steps may have up to 50 meV left. The size correction (after Kumagai and Oba) uses a static permittivity of 13.0.", "Only its likeliest places were calculated, so a lower one may have been missed. Only the nearest neighbours are listed, so longer bonds may be left out.", "The remaining notes are on the crystal's structure and ground state.", "The gap in r²SCAN is typically 20 to 30% too narrow, by our tests."], "caution": "Some of these results are doubtful; see the notes after them.", "structure": {"origin_choice": 2, "cell": {"a": 9.78}, "sites": [["Sr", "8a", 0.125, 0.125, 0.125], ["Y", "16d", 0.5, 0.5, 0.5], ["O", "32e", 0.2669, 0.2669, 0.2669]], "relaxed_in": "r²SCAN", "starting_structure": "a calculated one from the Open Quantum Materials Database"}, "values": {"host_band_gap_eV": 5.28, "stable_charges": [1, -1], "transition_levels": [{"charges": "+1/-1", "above_valence_band_eV": 3.77, "below_conduction_band_eV": 1.51}]}, "ground_state": {"method": "r²SCAN", "program": "our DFT code", "energy_above_hull_meV_per_atom": 26, "magnetic_order": "none"}, "notes_on_the_results": {"notes": ["VASP then ran HSE06 on four of the defect's structures and on the perfect cell, with the atoms held. Those are the states that were stable in r²SCAN or might become so, and the hybrid hasn't tested any other charge. The valence-band top is the perfect cell's highest level, moved by r²SCAN's step from its k-point to the true top, and the gap of 5.3 eV is HSE06's by our DFT code.", "As the Fermi level rises through the gap, the defect's charge goes from +1 to −1. (+1/−1) lies 3.77 eV above the valence-band top and 1.51 eV below the conduction-band bottom. It takes more than one electron at once (negative U), and there the charge 0 lies 1.05 eV higher.", "Counting from the valence-band top, the study from r²SCAN's energies, in the same gap, has (+1/−1) at 3.67 eV.", "At a charge of +1, it has 1 O at 0.98 Å. At a charge of −1, it has 2 Y at 2.08 Å, 1 Sr at 2.20 Å and 4 O at 2.33 to 2.38 Å.", "HSE06 often makes so wide a gap too narrow, by a few tenths of an eV or, in the widest, by over 2 eV, so levels may lie further from one edge or both than is given, and one just inside the true gap may be missed.", "The remaining notes are on the crystal's structure and ground state.", "The crystal lies 26 meV per atom above another structure of this formula, a measured one (COD 2002282) in space group Pnma."]}, "run_times": {"this_property": ["Our DFT code, r²SCAN single point (14 atoms, 4×4×4 k-mesh): 7 s on 4 vCPUs (AMD EPYC).", "Our DFT code, HSE06 single point with band energies (14 atoms, 3×3×3 k-mesh, bands at 1 k-point): 18 s on 16 vCPUs (AMD EPYC).", "Our DFT code, r²SCAN single point with band energies (14 atoms, 5×5×5 k-mesh, bands at 4 k-points): 9 s on 4 vCPUs (AMD EPYC).", "Our DFT code, r²SCAN DFPT Γ-point phonons, permittivity and Born charges with their ground state (14 atoms, 4×4×4 k-mesh, further k-points of its own for the field's response): 29 s on 16 vCPUs (AMD EPYC).", "pydefect, finite-size charge corrections, 17 runs: 2 to 4 s each on 4 vCPUs (Intel Xeon), summing to 38 s.", "Its runs, timed or not, include those on the perfect crystal, and the semilocal search for the defect's structures."]}}